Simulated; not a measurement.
{"formula": "MnRh5Ga4", "space_group": "P4/mmm", "property": "plasma frequency and Fermi velocity", "method": {"name": "r²SCAN", "program": "The DFT code and BoltzTraP2 26.3.1", "known_error": "In our tests on 28 metals, its plasma frequencies missed the measured ones by 13% in the median and were mostly too high, most of all in the magnets Fe and FeSn, at 1.7 and 2.6 times the measured."}, "notes": ["BoltzTraP2 interpolated the bands from 387 irreducible k-points. The sums over the Fermi surface are at 300 K, without spin–orbit coupling. The plasma frequency is Drude's, unscreened. All electrons are taken to have one mean free path λ, which isn't calculated. Correlations that make electrons heavier are left out.", "These are the figures of the magnetic order that is given, and can change much with that order.", "The remaining notes are on the crystal's structure and ground state.", "r²SCAN can give a metal moments that are too large, or that the real one lacks, and can choose the wrong order."], "structure": {"cell": {"a": 3.012, "c": 15.033}, "sites": [["Mn", "1a", 0, 0, 0], ["Rh", "1d", 0.5, 0.5, 0.5], ["Rh", "2h", 0.5, 0.5, 0.1057], ["Rh", "2h", 0.5, 0.5, 0.3025], ["Ga", "2g", 0, 0, 0.1981], ["Ga", "2g", 0, 0, 0.3997]], "relaxed_in": "r²SCAN", "starting_structure": "a calculated one from the Alexandria database"}, "values": {"plasma_frequency_eV": 4.12, "rms_fermi_velocity_1e5_m_per_s": 6.89, "resistivity_times_mean_free_path_1e-16_ohm_m2": 22.1, "lowest_plasma_frequency_eV": 3.49, "highest_plasma_frequency_eV": 4.4, "resistivity_times_mean_free_path_along_best_axis_1e-16_ohm_m2": 19.6, "resistivity_times_mean_free_path_along_worst_axis_1e-16_ohm_m2": 29.9, "spin_polarisation_of_current_percent": 19}, "ground_state": {"method": "r²SCAN", "program": "dft", "energy_above_hull_meV_per_atom": 30, "magnetic_order": "ferromagnetic"}, "notes_on_the_results": {"notes": ["The plasma frequency is 4.40 eV in the ab plane and 3.49 along c, with a root mean square of 4.12.", "The resistivity times λ is 19.6 × 10⁻¹⁶ Ω m² in the ab plane and 29.9 along c, with a harmonic mean of 22.1.", "The mean plasma frequency is 3.18 eV for the majority spin and 2.61 eV for the minority spin, which add in squares. In these sums the two spins have 0.10 and 0.08 states per eV and atom, with root-mean-square velocities of 7.17 and 6.54 × 10⁵ m/s. With one relaxation time, the current's spin polarisation is 19%, in favour of the majority spin."]}, "run_times": {"this_property": ["r²SCAN single point with band energies, 5 runs (10 atoms, 648 k-points, spin-polarised): from 15 s (bands at 70 k-points) to 33 s (bands at 320 k-points) on 16 vCPUs (AMD EPYC), summing to 2.0 min.", "BoltzTraP2, band interpolation and Boltzmann transport, 3 runs (10 atoms, 23 bands): from 10 s (70 irreducible k-points) to 15 s (387 irreducible k-points) on 4 vCPUs (AMD EPYC), summing to 36 s.", "Together these used 35 vCPU-minutes."]}}